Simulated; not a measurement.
{"title": "Selective deposition: binding and first reactions of Hf(NEtMe)₄ [tetrakis(ethylmethylamido)hafnium] on bare C54-TiSi₂(001)", "notation": "A star marks what is bound to the surface. NEtMe is ethylmethylamido.", "series": [{"series": "Selective deposition: Hf(NEtMe)₄ [tetrakis(ethylmethylamido)hafnium] on each surface", "what_changes": "the surface"}, {"series": "Selective deposition: each precursor on bare C54-TiSi₂(001)", "what_changes": "the precursor"}], "method": {"slab": "The slab was cut from the bulk crystal, with 4 atomic layers. The lowest 2 are held at the bulk's places. For this record DFT relaxed all but the 48 held atoms of the slab's 96 (Ti₃₂Si₆₄), in a periodic cell of 12.55 by 12.62 Å at 98° (1.57 nm²) that is 30 Å high.", "dft": "Plane-wave PAW DFT, with a cutoff of 510 eV (around which the plane waves fade out), a 3×3 mesh of k-points centred on Γ, Gaussian smearing of 0.2 eV and a dipole correction. Each gas is one molecule in a box, at the same cutoff. Structures were converged on r²SCAN+rVV10's own forces, to 0.03 eV/Å unless a doubt says otherwise, by our optimiser, in which a learned potential only chooses the next point. Each energy is then a single point with a search for lower electronic states, magnetic ones included. The values in optB88-vdW, rev-vdW-DF2 and RPBE are such single points on r²SCAN+rVV10's structures, and not those methods' own minima or saddles. RPBE has no dispersion term, so can put a state that dispersion binds, as it does a large adsorbed molecule, far too high.", "search_for_poses": "Poses of the whole molecule were proposed by the learned potential PET-MAD-S 1.6.0 and another learned potential, from 240 starts and by brief heating. DFT relaxed 7 of the lowest. The bound state is the lowest that stayed whole, of those and of the reactions' own starts, and a lower one may exist.", "search_for_reactions": "The sorts of reaction were chosen by rule, from the molecule's groups and the face's sites. Each was searched with the potential PET-MAD (PET-MAD-S 1.6, learned from r²SCAN without spin), with D3(BJ) added, from many docked starts at a few sites of each kind and from the lowest poses, by climbing from half-made bonds and by driving them. DFT followed the likeliest paths of the likeliest sorts, going by their tops and by how firmly their products are held. A product is its own path's, and a lower one may lie at another site. A saddle has a negative curvature in DFT, and was followed down on both sides. No barrier was searched for between the gas, the bound state and a path's own start. A lower path, or another reaction altogether, may exist.", "warnings": "The optimiser's points go through the program's interface for dynamics, which can warn of a trajectory's energy whenever the search jumps to an unrelated structure. A real change of electronic state at a given structure shows against its single point, and is then listed as a doubt.", "states": "All of these are r²SCAN+rVV10's, unless a key names another method. An atom's number is its place in the cell, and a bonded neighbour is any atom within about 1.3 times the sum of the covalent radii, which at a saddle can be a mere contact. Energies count from the surface before the step, with any arriving gas far away. An imaginary wavenumber is from DFT's curvature along a direction that the optimiser's model gave, so its size is a lower limit. Atoms' moments are Hirshfeld's. Where a molecule has no bound empty level, its LUMO is a state of its box. A d band's centre is taken from 10 eV below the Fermi level to 5 eV above. The dipole is the whole cell's, and is positive where its positive end is on top. Lists of vibrations hold the other atoms still, and so can give a smaller imaginary one. Positions are those of the molecule and the atoms that hold it, with the vacuum along +z."}, "known_errors": ["This method's transition states missed our check against measurements: r²SCAN+rVV10 put 18 of 19, mostly of small molecules on silicon and metals, lower against the gas than experiments do, and was off by 0.38 eV on average (76% of their mean size, or 3.7 decades in a rate at 250 °C), and rev-vdW-DF2 by 0.30 eV (59%). A second check judged r²SCAN+rVV10's mean errors by pass marks that we fixed beforehand. Its measurements are mostly of small molecules, and its desorptions mostly of weakly bound ones, near 200 K. The 55 free-energy barriers to desorption from metals were 22% off, mostly too high, which passes, but is no better than guessing one value for all (rev-vdW-DF2 was 30% off, mostly too low, and misses). Without Au and Ag r²SCAN+rVV10's error is 32%, which would miss. The 31 on bare oxides and graphite were 18% off, which passes (rev-vdW-DF2 was 29% off, and misses). The 20 prefactors of desorption were 1.5 decades off, mostly too high, which only just passes, but is no better than guessing one value for all. The 16 free-energy barriers to a first reaction on metals were 26% off, mostly too low, which misses (rev-vdW-DF2 was 26% off, mostly too low, and misses). The 14 free-energy barriers to a layer's decomposition on metals were 51% off, mostly too high, which misses, and is no better than guessing one value for all (rev-vdW-DF2 was 50% off, and misses). The worst was four times too high, in a perfect layer that left its fragments no free site, and 3 more layers gave no value. The 10 chances that a precursor reacts at a collision were 4.2 decades off, too high in 8, which misses, and is no better than guessing one value for all (rev-vdW-DF2 was 4.0 decades off, too high in 8, and misses). About half of those references are our estimates from the dose that saturates a face, whereas the calculation is for its best site. The 12 chances that H₂ or CH₄ reacts at a collision with a metal were 1.6 decades off, too high in 12, which passes (rev-vdW-DF2 was 1.0 decades off, too high in 10, and passes). The 43 full layers' densities were 27% off, which misses. On metals the outcome was right for 42 of 43 molecules that react on heating, and 18 of 27 that leave whole, which misses. Another 5 of its slowest cases hadn't ended. No rate was checked for a precursor of Mo, Ru or Hf, on a native oxide, or for any precursor on a layer.", "In r²SCAN+rVV10, 39 bound states moved by 0.02 eV on average (1% of the binding), and by 0.2 eV at most. The tops of 34 fastest reactions moved by 0.11 eV (11% of the barrier): four were lower by 0.1 to 0.5 eV, and three were higher, the worst by 0.8 and 1.2 eV. Once a slower reaction's top fell by 0.5 eV, which made it the fastest. Both searches share their potentials and their rules for sites, so they can miss the same path.", "Outside the rates, energies are electronic ones, extrapolated to no smearing, with no zero-point, thermal or entropy terms and no spin–orbit coupling. They hold for this slab and coverage, and the slab's size wasn't varied for this case.", "The face is one ideal slab, without steps, defects or impurities other than any that its description names, and it carries one such molecule in each cell.", "These are calculated steps on ideal slabs, and no forecast of whether or where a film grows, even where the methods agree. A rule that we built on such steps called 22 of 50 published cases of selective deposition rightly (44%), where always saying “no selectivity” gets 25.", "The TiSi₂(001) slab isn't in its lowest form. The values here count from the slab as it was prepared, unless they say otherwise. We didn't test whether a state has taken a lower form."], "doubts": ["Some of these results are doubtful; see the notes after them."], "binding": {"value": {"quantity": "adsorption energy, which is negative where it binds. With its sign turned it's the barrier to desorption, if none lies in the way of adsorption", "eV": {"r²SCAN+rVV10": -3.25, "optB88-vdW": -3.18, "rev-vdW-DF2": -3.01, "RPBE": 0.09}, "agreement": "The slab's 3 methods with dispersion agree on the sign, and span 0.24 eV, or 7% of r²SCAN+rVV10's value. RPBE, without dispersion, has the opposite sign to r²SCAN+rVV10."}, "relaxed_poses_above_the_lowest_in_r²SCAN+rVV10_eV": "0.00, 0.34, 0.40, 0.54, 0.58, 0.62, 0.78. These are the relaxations' own energies, before any search for a lower magnetic state.", "held_by": "2 bonds between its N and the face's Ti and 2 bonds between its Hf and the face's Si", "shortest_distances_Å": {"its N to the face's Ti": 2.12, "its Hf to the face's Si": 2.88}, "its_most_stretched_bond": "Hf–N, by 17%", "states": {"the surface alone": {"bonded_neighbours_Å": {"Ti73": "8 Si at 2.51 to 2.86", "Ti80": "8 Si at 2.51 to 2.86"}, "bader_charges_e": {"Ti73": 1.23, "Ti80": 1.23}, "work_function_eV": 3.84, "d_band_centres_from_the_fermi_level_eV": {"Ti73": 0.67, "Ti80": 0.67}, "dipole_e_Å": 0.05}, "the free molecule": {"bonded_neighbours_Å": {"Hf97": "N112 2.03, N100 2.04, N136 2.05, N124 2.05", "N124": "C125 1.45, C123 1.45, Hf97 2.05", "N136": "C135 1.45, C137 1.45, Hf97 2.05"}, "bader_charges_e": {"Hf97": 2.41, "N124": -1.27, "N136": -1.27}, "homo_lumo_gap_eV": {"r²SCAN+rVV10": 4.32}}, "the bound molecule": {"bonded_neighbours_Å": {"Ti73": "N124 2.15, 8 Si at 2.64 to 2.93", "Ti80": "N136 2.12, 8 Si at 2.65 to 2.93", "Hf97": "N112 2.06, N100 2.06, N124 2.35, N136 2.39, Si86 2.88, Si90 2.91", "N124": "C125 1.47, C123 1.49, Ti73 2.15, Hf97 2.35", "N136": "C137 1.48, C135 1.49, Ti80 2.12, Hf97 2.39"}, "bader_charges_e": {"Ti73": 1.42, "Ti80": 1.43, "Hf97": 2.3, "N124": -1.26, "N136": -1.26, "sum over the atoms from the gas": -0.27}, "work_function_eV": 3.1, "dipole_e_Å": 0.67}}, "vibrations": {"method": "r²SCAN+rVV10, harmonic, with imaginary wavenumbers written as negative", "moving_atoms": "C12H32HfN4Si2", "zero_point_energy_less_the_reactants_eV": 0.09, "wavenumbers_per_cm": [3132, 3109, 3103, 3097, 3095, 3088, 3084, 3083, 3081, 3077, 3072, 3058, 3049, 3040, 3038, 3026, 3018, 3013, 3011, 3008, 3006, 2999, 2980, 2977, 2955, 2942, 2940, 2924, 2920, 2917, 2903, 2859, 1524, 1503, 1502, 1501, 1496, 1494, 1490, 1488, 1481, 1478, 1475, 1473, 1469, 1468, 1467, 1461, 1459, 1456, 1454, 1451, 1438, 1431, 1424, 1422, 1385, 1379, 1373, 1371, 1368, 1366, 1364, 1337, 1332, 1332, 1326, 1322, 1221, 1218, 1193, 1193, 1149, 1140, 1125, 1122, 1120, 1118, 1114, 1111, 1094, 1085, 1081, 1079, 1061, 1060, 1044, 1041, 994, 985, 965, 964, 884, 879, 826, 822, 797, 794, 784, 761, 562, 553, 535, 518, 471, 452, 444, 412, 393, 389, 359, 328, 320, 313, 303, 297, 296, 286, 284, 269, 252, 245, 243, 241, 234, 224, 219, 212, 209, 202, 201, 191, 188, 184, 169, 163, 159, 152, 149, 140, 125, 118, 115, 112, 99, 94, 89, 76, 64, 48, 44, 40, 33]}, "positions_Å": "Ti73 0.49 2.33 12.62; Ti80 -0.49 -2.31 12.65; Si86 -1.41 0.37 12.51; Si90 1.42 -0.33 12.53; Hf97 -0.03 0.09 15.02; C98 1.47 -0.95 18.77; C99 1.47 0.16 17.72; N100 1.51 -0.31 16.34; C101 2.82 -0.86 16.03; H102 2.37 -1.55 18.72; H103 1.41 -0.52 19.77; H104 0.61 -1.62 18.64; H105 2.34 0.81 17.91; H106 0.59 0.79 17.86; H107 2.89 -1.09 14.97; H108 3.61 -0.14 16.29; H109 3.03 -1.79 16.58; C110 -4.02 0.79 15.27; C111 -2.78 1.52 15.76; N112 -1.68 0.64 16.13; C113 -1.88 0.14 17.48; H114 -4.51 0.18 16.03; H115 -3.73 0.07 14.48; H116 -4.77 1.50 14.90; H117 -2.45 2.17 14.95; H118 -3.04 2.16 16.61; H119 -1.10 -0.57 17.77; H120 -2.84 -0.38 17.59; H121 -1.87 0.96 18.21; C122 -0.10 3.41 16.91; C123 0.00 3.40 15.39; N124 0.76 2.28 14.75; C125 2.15 2.40 15.22; H126 0.88 3.49 17.39; H127 -0.60 2.52 17.28; H128 -0.68 4.28 17.21; H129 -1.00 3.42 14.97; H130 0.48 4.34 15.08; H131 2.22 2.30 16.31; H132 2.58 3.37 14.94; H133 2.77 1.61 14.79; C134 -2.26 -3.91 15.73; C135 -1.86 -2.46 15.49; N136 -0.57 -2.22 14.77; C137 0.46 -3.04 15.43; H138 -1.62 -4.40 16.46; H139 -2.25 -4.51 14.81; H140 -3.28 -3.93 16.12; H141 -1.80 -2.00 16.48; H142 -2.65 -1.94 14.95; H143 0.30 -4.11 15.26; H144 0.48 -2.86 16.51; H145 1.45 -2.81 15.03"}, "reactions": [{"sort": "scission of one of its C–H bonds", "equation": "Hf(NEtMe)₄ → C₁₂H₃₁HfN₄* + H*, by C–H scission, with further changes of bonds", "reacting_bonds": {"where_the_path's_search_began": "at a C bonded to one C, two H and one N, over one Ti atom", "bonds_to_break": ["C99–H106"], "pairs_that_the_search_drew_together": ["H106–Ti74", "C99–Ti74"]}, "outcome": "One saddle was found on the path.", "doubts": ["Some of these results are doubtful; see the notes after them."], "values": [{"quantity": "barrier, from the bound molecule to the highest saddle", "eV": {"r²SCAN+rVV10": 1.17, "optB88-vdW": 1.17, "rev-vdW-DF2": 1.08, "RPBE": 1.36}, "agreement": "The slab's 3 methods with dispersion span 0.09 eV, or 8% of r²SCAN+rVV10's value."}, {"quantity": "energy of the highest saddle, from the reactants apart", "eV": {"r²SCAN+rVV10": -2.08, "optB88-vdW": -2.0, "rev-vdW-DF2": -1.93, "RPBE": 1.45}, "agreement": "The slab's 3 methods with dispersion agree on the sign, and span 0.15 eV, or 7% of r²SCAN+rVV10's value. RPBE, without dispersion, has the opposite sign to r²SCAN+rVV10."}, {"quantity": "reaction energy with all the products on the surface, from the reactants apart", "eV": {"r²SCAN+rVV10": -2.4, "optB88-vdW": -2.33, "rev-vdW-DF2": -2.22, "RPBE": 0.99}, "agreement": "The slab's 3 methods with dispersion agree on the sign, and span 0.18 eV, or 7% of r²SCAN+rVV10's value. RPBE, without dispersion, has the opposite sign to r²SCAN+rVV10."}], "states": [{"state": "the path's start", "is": "a minimum", "energy_eV": -3.07, "lengths_Å": {"C99–H106": 1.09, "H106–Ti74": 3.38, "C99–Ti74": 3.79}, "bonded_neighbours_Å": {"Ti74": "8 Si at 2.52 to 2.81", "C99": "H106 1.09, H105 1.10, N100 1.46, C98 1.53", "H106": "C99 1.09"}, "bader_charges_e": {"Ti74": 1.25, "C99": 0.41, "H106": -0.01, "sum over the atoms from the gas": -0.35}, "work_function_eV": 3.14, "dipole_e_Å": 0.63, "other_bonds_since_the_reactants": "Ti77–N136, Ti78–N124, Si85–Si91, Si85–Hf97, Si87–Si92, Si88–Si90 and Si94–Hf97 formed, and Si81–Si93, Si82–Si94, Si83–Si95 and Si84–Si96 parted"}, {"state": "the saddle", "is": "a saddle", "energy_eV": -2.08, "lengths_Å": {"C99–H106": 1.84, "H106–Ti74": 1.93, "C99–Ti74": 2.78}, "imaginary_wavenumber_per_cm": 563, "bonded_neighbours_Å": {"Ti74": "H106 1.93, 8 Si at 2.56 to 2.87", "C99": "H105 1.11, N100 1.33, C98 1.50", "H106": "Si82 1.86, Ti74 1.93"}, "bader_charges_e": {"Ti74": 1.28, "C99": 0.56, "H106": -0.43, "sum over the atoms from the gas": -0.61}, "work_function_eV": 2.84, "dipole_e_Å": 0.89, "other_bonds_since_the_reactants": "Ti77–N136, Ti78–N124, Si82–H106, Si85–Hf97, Si87–Si92, Si88–Si90 and Si94–Hf97 formed, and Si81–Si93, Si82–Si94, Si83–Si95 and Si84–Si96 parted"}, {"state": "the path's end", "is": "a minimum", "energy_eV": -2.4, "lengths_Å": {"C99–H106": 2.82, "H106–Ti74": 1.93, "C99–Ti74": 3.76}, "bonded_neighbours_Å": {"Ti74": "H106 1.93, 8 Si at 2.52 to 2.84", "C99": "H105 1.09, N100 1.29, C98 1.49", "H106": "Si82 1.70, Ti74 1.93"}, "bader_charges_e": {"Ti74": 1.25, "C99": 0.7, "H106": -0.66, "sum over the atoms from the gas": -0.63}, "work_function_eV": 2.53, "dipole_e_Å": 1.17, "other_bonds_since_the_reactants": "Ti75–H118, Ti77–N136, Ti78–N124, Si82–H106, Si85–Hf97, Si87–Si92, Si88–Si90 and Si94–Hf97 formed, and Si81–Si93, Si82–Si94, Si83–Si95 and Si84–Si96 parted"}], "vibrations_at_its_top": {"method": "r²SCAN+rVV10, harmonic, with imaginary wavenumbers written as negative", "moving_atoms": "C12H32HfN4Si3", "zero_point_energy_less_the_reactants_eV": -0.07, "wavenumbers_per_cm": [3113, 3107, 3102, 3101, 3100, 3095, 3095, 3094, 3086, 3066, 3064, 3062, 3053, 3051, 3033, 3026, 3025, 3021, 2992, 2989, 2988, 2975, 2972, 2949, 2933, 2927, 2926, 2896, 2895, 2801, 2791, 1521, 1517, 1507, 1505, 1496, 1493, 1486, 1484, 1481, 1476, 1474, 1471, 1466, 1464, 1461, 1459, 1457, 1453, 1449, 1447, 1439, 1427, 1424, 1403, 1388, 1384, 1383, 1373, 1371, 1367, 1363, 1326, 1325, 1322, 1265, 1220, 1208, 1195, 1188, 1179, 1175, 1129, 1126, 1125, 1119, 1113, 1109, 1099, 1095, 1084, 1082, 1078, 1063, 1038, 1034, 1014, 980, 971, 969, 922, 902, 882, 831, 823, 811, 811, 796, 763, 616, 565, 535, 531, 472, 436, 418, 412, 394, 381, 371, 366, 358, 343, 338, 330, 310, 294, 293, 289, 283, 272, 267, 263, 257, 251, 237, 237, 228, 226, 222, 219, 210, 207, 204, 198, 193, 191, 184, 182, 174, 158, 150, 136, 130, 120, 105, 104, 98, 96, 83, 76, 71, 59, 48, 46, -572]}, "positions_Å": {"the saddle": "Ti74 2.35 11.71 12.50; Ti77 3.15 16.43 12.62; Ti78 6.69 13.33 12.59; Si82 4.91 10.98 12.39; Si85 5.87 15.96 12.44; Si94 4.00 13.92 12.38; Hf97 4.96 14.94 14.72; C98 2.37 11.20 15.89; C99 2.90 12.39 15.14; N100 3.72 13.28 15.67; C101 4.09 13.08 17.07; H102 3.16 10.52 16.19; H103 1.84 11.53 16.79; H104 1.67 10.64 15.26; H105 2.22 12.81 14.37; H106 3.79 11.54 13.77; H107 5.02 13.61 17.30; H108 3.31 13.47 17.73; H109 4.26 12.03 17.33; C110 8.27 17.55 16.32; C111 7.10 17.39 15.35; N112 6.14 16.36 15.67; C113 5.69 16.46 17.05; H114 8.81 16.60 16.44; H115 7.95 17.89 17.30; H116 8.97 18.28 15.92; H117 6.60 18.37 15.23; H118 7.54 17.10 14.37; H119 5.32 17.46 17.30; H120 6.46 16.18 17.78; H121 4.84 15.78 17.22; C122 8.11 13.81 16.82; C123 7.97 13.80 15.30; N124 6.66 13.33 14.78; C125 6.42 12.00 15.36; H126 8.17 12.80 17.24; H127 7.29 14.34 17.29; H128 9.04 14.32 17.09; H129 8.15 14.80 14.92; H130 8.77 13.15 14.89; H131 6.33 12.04 16.45; H132 7.25 11.32 15.13; H133 5.51 11.56 14.97; C134 2.65 17.66 16.93; C135 3.12 17.58 15.47; N136 3.04 16.24 14.82; C137 1.78 15.61 15.25; H138 3.07 16.88 17.56; H139 1.57 17.61 17.00; H140 2.96 18.63 17.33; H141 4.15 17.93 15.38; H142 2.50 18.29 14.91; H143 0.92 16.28 15.10; H144 1.81 15.32 16.31; H145 1.58 14.71 14.68", "the path's end": "Ti74 2.31 11.64 12.41; Ti75 7.75 17.98 12.39; Ti77 3.18 16.48 12.63; Ti78 6.69 13.36 12.62; Si82 4.84 10.97 12.41; Si85 5.87 15.99 12.41; Si94 3.97 13.91 12.48; Hf97 5.05 15.12 14.76; C98 2.15 12.03 16.70; C99 2.90 13.00 15.86; N100 3.87 13.75 16.24; C101 4.28 13.68 17.64; H102 2.80 11.20 17.00; H103 1.78 12.50 17.61; H104 1.32 11.62 16.13; H105 2.60 13.10 14.82; H106 3.78 11.50 13.64; H107 5.31 14.02 17.74; H108 3.64 14.33 18.24; H109 4.22 12.66 18.03; C110 8.51 17.63 16.18; C111 7.37 17.45 15.18; N112 6.32 16.53 15.57; C113 5.88 16.76 16.93; H114 8.95 16.67 16.44; H115 8.17 18.13 17.09; H116 9.29 18.25 15.72; H117 6.95 18.44 14.92; H118 7.84 16.99 14.28; H119 5.56 17.80 17.10; H120 6.63 16.50 17.68; H121 4.99 16.14 17.14; C122 8.08 13.87 16.87; C123 7.95 13.76 15.36; N124 6.61 13.42 14.83; C125 6.23 12.13 15.42; H126 7.91 12.91 17.37; H127 7.38 14.61 17.28; H128 9.09 14.19 17.13; H129 8.26 14.71 14.91; H130 8.67 13.01 15.01; H131 6.08 12.20 16.50; H132 7.01 11.37 15.25; H133 5.30 11.76 14.98; C134 2.80 17.81 16.95; C135 3.21 17.73 15.48; N136 3.09 16.40 14.83; C137 1.81 15.83 15.25; H138 3.22 17.01 17.57; H139 1.71 17.77 17.07; H140 3.14 18.76 17.37; H141 4.24 18.08 15.35; H142 2.58 18.45 14.95; H143 0.99 16.55 15.09; H144 1.80 15.54 16.31; H145 1.56 14.94 14.66"}, "notes_on_the_results": {"doubts": ["By the path's start, Si81–Si93, Si82–Si94, Si83–Si95 and Si84–Si96 parted too. The energies include that."]}}, {"sort": "scission of its Hf–NEtMe bond", "equation": "Hf(NEtMe)₄ → Hf(NEtMe)₃* + NEtMe*, with further changes of bonds", "reacting_bonds": {"where_the_path's_search_began": "with only the ligand brought to a Ti atom bonded to eight Si and two Ti", "bonds_to_break": ["Hf97–N124"], "pairs_that_the_search_drew_together": ["N124–Ti73"]}, "outcome": "One saddle was found on the path.", "doubts": ["Some of these results are doubtful; see the notes after them."], "values": [{"quantity": "barrier, from the bound molecule to the highest saddle", "eV": {"r²SCAN+rVV10": 0.56, "optB88-vdW": 0.55, "rev-vdW-DF2": 0.46, "RPBE": 0.49}, "agreement": "The slab's 3 methods with dispersion span 0.10 eV, or 18% of r²SCAN+rVV10's value."}, {"quantity": "energy of the highest saddle, from the reactants apart", "eV": {"r²SCAN+rVV10": -2.69, "optB88-vdW": -2.63, "rev-vdW-DF2": -2.55, "RPBE": 0.58}, "agreement": "The slab's 3 methods with dispersion agree on the sign, and span 0.14 eV, or 5% of r²SCAN+rVV10's value. RPBE, without dispersion, has the opposite sign to r²SCAN+rVV10."}, {"quantity": "reaction energy with all the products on the surface, from the reactants apart", "eV": {"r²SCAN+rVV10": -3.0, "optB88-vdW": -2.89, "rev-vdW-DF2": -2.81, "RPBE": 0.29}, "agreement": "The slab's 3 methods with dispersion agree on the sign, and span 0.19 eV, or 6% of r²SCAN+rVV10's value. RPBE, without dispersion, has the opposite sign to r²SCAN+rVV10."}], "notes": ["In optB88-vdW the atoms' moments differ much from r²SCAN+rVV10's in the saddle and the path's end.", "In rev-vdW-DF2 the atoms' moments differ much from r²SCAN+rVV10's in the saddle and the path's end.", "In RPBE the atoms' moments differ much from r²SCAN+rVV10's in the saddle and the path's end."], "states": [{"state": "the saddle", "is": "a saddle", "energy_eV": -2.69, "lengths_Å": {"Hf97–N124": 3.68, "N124–Ti73": 2.09}, "imaginary_wavenumber_per_cm": 189, "bonded_neighbours_Å": {"Ti73": "N124 2.09, 8 Si at 2.65 to 2.90", "Hf97": "N112 2.06, N100 2.09, N136 2.20, Si90 2.67, Si86 2.77", "N124": "C125 1.46, C123 1.47, Ti73 2.09"}, "bader_charges_e": {"Ti73": 1.4, "Hf97": 2.1, "N124": -1.21, "sum over the atoms from the gas": -0.46}, "moments_muB": {"cell": 2.05, "Ti73": 0.04, "Hf97": 0.01, "N124": 0.0}, "work_function_eV": 2.98, "dipole_e_Å": 0.78, "other_bonds_since_the_reactants": "Ti80–N136, Si86–Hf97 and Si90–Hf97 formed, and Si81–Si93, Si82–Si94 and Si84–Si96 parted"}, {"state": "the path's end", "is": "a minimum", "energy_eV": -3.0, "lengths_Å": {"Hf97–N124": 4.16, "N124–Ti73": 2.43}, "bonded_neighbours_Å": {"Ti73": "N124 2.43, 8 Si at 2.59 to 2.86", "Hf97": "N112 2.05, N100 2.09, N136 2.21, Si90 2.67, Si86 2.76, C113 2.87", "N124": "C125 1.47, C123 1.48, Si93 1.87, Ti73 2.43"}, "bader_charges_e": {"Ti73": 1.29, "Hf97": 2.06, "N124": -1.44, "sum over the atoms from the gas": -0.73}, "moments_muB": {"cell": 2.09, "Ti73": 0.11, "Hf97": 0.02, "N124": 0.0}, "work_function_eV": 2.92, "dipole_e_Å": 0.83, "other_bonds_since_the_reactants": "Ti80–N136, Si86–Hf97, Si90–Hf97 and Si93–N124 formed, and Si81–Si93, Si82–Si94 and Si84–Si96 parted"}], "notes_on_the_results": {"doubts": ["By the path's start, Si87–Si92 formed, and Si81–Si93, Si82–Si94, Si83–Si95 and Si84–Si96 parted too. The energies include that.", "At the saddle none of the step's own bonds is clearly forming or breaking: each is either well beyond a bond's length or little changed by the unstable mode, in which N124 moves most. So it's either a very loose saddle or that of another motion on the way, such as a group's turning. Values that rest on it are this path's, and a better path may lie lower."]}}], "rates": {"about": "Rates are by transition-state theory, from each named method's energies on r²SCAN+rVV10's structures, with a value for each temperature. The spread is the range of the methods' logarithms. rev-vdW-DF2 and optB88-vdW are close kin, so their agreement shows little. Gases are ideal, with their translation, rigid rotation, symmetry number and spin. Calculated vibrations are r²SCAN+rVV10's harmonic ones, of the whole molecule and of the surface's light atoms that it engages. A small imaginary one counts as real, and any under 50 cm⁻¹ is raised to that. Every site is taken to cover 0.2 nm², to match the calculated one, to ignore its neighbours and to trap each molecule that strikes it while it's empty. Desorption follows from that by detailed balance. “At once” marks a constant over kT/h, about 10¹³ s⁻¹, where this theory fails and no spread is given. A reaction's rate is how fast an unreacted site is converted for good, if that were its only reaction. A product can fall back until its by-product leaves, or until a further step uses it up, which is assumed to take a second. Only the time that a site spends unreacted is counted, so a rate can exceed that step's. An H atom that splits off an arriving molecule on a metal is assumed not to return. The rate includes the wait for a molecule, so it can't exceed the collisions, and methods that all reach that limit may still differ on the barrier. Tunnelling, other conformers and a weakly bound molecule's free gliding are left out, so the spread isn't the whole error. These are single steps on an ideal face, and not rates of growth.", "celsius": [150, 250, 350, 450], "gas_pressure_Pa": 10, "log10_collisions_with_a_site_per_second": [4.1, 4.1, 4.0, 4.0], "the_whole_molecule": {"vibrations": "calculated", "entropy_of_adsorption_J_per_mol_K_at_250_C_and_1_bar": -293, "desorption": {"log10_prefactor_per_second_at_250_C": 23.2, "arrhenius_activation_energy_eV_at_250_C": {"r²SCAN+rVV10": 3.14, "rev-vdW-DF2": 2.9, "optB88-vdW": 3.07}, "log10_rate_constant_per_second": {"r²SCAN+rVV10": [-14.2, -7.1, -2.2, 1.2], "rev-vdW-DF2": [-11.4, -4.8, -0.3, 2.9], "optB88-vdW": [-13.4, -6.4, -1.7, 1.7], "spread": [2.8, 2.3, 1.9, 1.7]}}, "log10_share_of_sites_taken_if_it_did_not_react": {"r²SCAN+rVV10": [0.0, 0.0, 0.0, 0.0], "rev-vdW-DF2": [0.0, 0.0, 0.0, 0.0], "optB88-vdW": [0.0, 0.0, 0.0, 0.0], "spread": [0.0, 0.0, 0.0, 0.0]}}, "reactions": [{"equation": "Hf(NEtMe)₄ → C₁₂H₃₁HfN₄* + H*, by C–H scission, with further changes of bonds", "note": "By r²SCAN+rVV10 at 150 °C its H could return within a second, so its rate holds only if that H is carried off.", "vibrations": "calculated", "over_its_transition_state_from_the_bound_molecule": {"log10_prefactor_per_second_at_250_C": 11.6, "arrhenius_activation_energy_eV_at_250_C": {"r²SCAN+rVV10": 1.0, "rev-vdW-DF2": 0.92, "optB88-vdW": 1.01}, "log10_rate_constant_per_second": {"r²SCAN+rVV10": [-0.3, 2.0, 3.5, 4.7], "rev-vdW-DF2": [0.7, 2.8, 4.2, 5.3], "optB88-vdW": [-0.4, 1.9, 3.5, 4.6], "spread": [1.1, 0.9, 0.7, 0.7]}}, "log10_reverse_rate_constant_per_second": {"r²SCAN+rVV10": [9.0, 9.6, 10.1, 10.4], "rev-vdW-DF2": [9.4, 9.9, 10.3, 10.6], "optB88-vdW": [8.9, 9.6, 10.0, 10.3], "spread": [0.5, 0.3, 0.3, 0.3]}, "log10_chance_that_a_colliding_molecule_reacts_before_it_leaves": {"r²SCAN+rVV10": [0.0, 0.0, 0.0, 0.0], "rev-vdW-DF2": [0.0, 0.0, 0.0, 0.0], "optB88-vdW": [0.0, 0.0, 0.0, 0.0], "spread": [0.0, 0.0, 0.0, 0.0]}, "log10_rate_per_site_per_second_if_it_were_the_only_reaction": {"r²SCAN+rVV10": [-0.3, 2.0, 3.4, 3.9], "rev-vdW-DF2": [0.7, 2.8, 3.8, 4.0], "optB88-vdW": [-0.4, 1.9, 3.4, 3.9], "spread": [1.1, 0.9, 0.4, 0.1]}}, {"equation": "Hf(NEtMe)₄ → Hf(NEtMe)₃* + NEtMe*, with further changes of bonds", "note": "By r²SCAN+rVV10 at 150 °C its product mostly falls back, so its rate rests on the assumed further step, and would be higher if that is quicker, as when its parts move apart on the metal or one of them desorbs.", "vibrations": "calculated", "over_its_transition_state_from_the_bound_molecule": {"log10_prefactor_per_second_at_250_C": 13.6, "log10_rate_constant_per_second": {"r²SCAN+rVV10": [7.7, 8.8, 9.6, 10.1], "rev-vdW-DF2": [8.8, 9.7, 10.4, 10.8], "optB88-vdW": [7.8, 8.9, 9.7, 10.2], "spread": [1.1, 0.9, 0.8, 0.7]}}, "log10_rate_per_site_per_second_if_it_were_the_only_reaction": {"r²SCAN+rVV10": [-1.5, -1.1, -0.7, -0.5], "rev-vdW-DF2": [-1.0, -0.6, -0.4, -0.2], "optB88-vdW": [-2.1, -1.5, -1.1, -0.9], "spread": [1.1, 0.9, 0.7, 0.7]}}]}, "notes_on_the_results": {"doubts": ["This four-layer slab takes a slight (2×1) distortion, which is calculated and not a measured one.", "The face has rearranged under the bound molecule, in that 3 of its Si–Si bonds parted. The binding includes that, and no barrier to it was searched for."]}, "run_times": ["placing of the adsorbate's starts, by geometry alone: 12 s on 4 vCPUs (Intel Xeon).", "relaxations with a learned potential, and not DFT, 2 runs (145 atoms): 3 to 51 s each on one shared H100.", "anneals by molecular dynamics, and relaxations with a learned potential, and not DFT, 3 runs (145 atoms): 35 to 72 s each on one shared H100.", "search for poses with the learned potential PET-MAD-S 1.6.0 and D3 (145 atoms): 1,780 s on 16 vCPUs (Intel Xeon).", "r²SCAN+rVV10 relaxation, with the learned potential PET-MAD choosing the steps, 9 runs (96 to 145 atoms): 149 to 496 s each on 16 vCPUs (AMD EPYC, Intel Xeon).", "r²SCAN+rVV10 single point, with a search for lower electronic states, 10 runs (96 to 145 atoms): 959 to 2,434 s each on 16 vCPUs (AMD EPYC, Intel Xeon).", "r²SCAN+rVV10 relaxation of a molecule in the DFT code, with the learned potential PET-MAD choosing the steps (49 atoms): 45 s on 16 vCPUs (AMD EPYC).", "r²SCAN+rVV10 single point of a molecule in the DFT code, with a search for lower electronic states (49 atoms): 56 s on 16 vCPUs (AMD EPYC).", "search for the step's paths with the learned potential PET-MAD and D3(BJ), 2 runs (145 atoms): 3,608 to 7,209 s each on 32 vCPUs (Intel Xeon).", "r²SCAN+rVV10 search for saddles and their ends in the DFT code, with the learned potential PET-MAD choosing the steps, 2 runs (145 atoms): 3,072 to 5,178 s each on 32 vCPUs (AMD EPYC, Intel Xeon).", "r²SCAN+rVV10 relaxation, with the learned potential PET-MAD choosing the steps (145 atoms): 3,223 s on 32 vCPUs (Intel Xeon).", "r²SCAN+rVV10 single point, with a search for lower electronic states (145 atoms): 969 s on 32 vCPUs (Intel Xeon).", "rev-vdW-DF2 single point of a molecule in the DFT code, with a search for lower electronic states (49 atoms): 45 s on 16 vCPUs (AMD EPYC).", "optB88-vdW single point of a molecule in the DFT code, with a search for lower electronic states (49 atoms): 45 s on 16 vCPUs (AMD EPYC).", "RPBE single point of a molecule in the DFT code, with a search for lower electronic states (49 atoms): 30 s on 16 vCPUs (AMD EPYC).", "rev-vdW-DF2 single point, with a search for lower electronic states, 2 runs (96 to 145 atoms): 300 to 2,219 s each on 16 vCPUs (AMD EPYC, Intel Xeon).", "optB88-vdW single point, with a search for lower electronic states, 2 runs (96 to 145 atoms): 337 to 1,813 s each on 16 vCPUs (AMD EPYC, Intel Xeon).", "RPBE single point, with a search for lower electronic states, 2 runs (96 to 145 atoms): 292 to 1,414 s each on 16 vCPUs (AMD EPYC, Intel Xeon).", "rev-vdW-DF2 single points on 3 structures in the DFT code, with a search for lower electronic states (145 atoms): 966 s on 32 vCPUs (Intel Xeon).", "optB88-vdW single points on 3 structures in the DFT code, with a search for lower electronic states (145 atoms): 1,677 s on 32 vCPUs (Intel Xeon).", "RPBE single points on 3 structures in the DFT code, with a search for lower electronic states (145 atoms): 1,168 s on 32 vCPUs (Intel Xeon).", "rev-vdW-DF2 single points on 3 structures in the DFT code, with a search for lower electronic states (145 atoms): 1,652 s on 16 vCPUs (AMD EPYC).", "optB88-vdW single points on 3 structures in the DFT code, with a search for lower electronic states (145 atoms): 1,920 s on 16 vCPUs (AMD EPYC).", "RPBE single points on 3 structures in the DFT code, with a search for lower electronic states (145 atoms): 1,684 s on 16 vCPUs (AMD EPYC).", "r²SCAN+rVV10 force constants by finite differences in the DFT code, 61 runs (49 to 145 atoms): 528 to 6,367 s each on 16 vCPUs (AMD EPYC, Intel Xeon)."]}